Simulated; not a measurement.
{"formula": "Nb2O5", "space_group": "C2/m", "property": "point defect", "of": {"defect": "W on Nb's site"}, "method": {"name": "r²SCAN supercell at one k-point, searched from several starting structures in PBEsol, relaxed in VASP, given its energies by single points in our DFT code, corrected for its size, and set against HSE06's band edges, with VASP's changes of energy in a larger supercell of 140 atoms", "program": "VASP 6.6.1 for the supercells' structures, with our DFT code for their energies, our DFT code for the band edges and the permittivity, and pydefect 0.10.1 for the correction", "known_error": "Twenty donors' levels were 0.15 eV from measured ones on average, but the seven deeper than 0.1 eV were 0.4 off and the worst 1.4; formation energies were 0.5 eV off for Schottky and Frenkel pairs, nearly all in halides, and a like calculation of neutral oxygen vacancies was 0.8 eV off; those tests had no larger supercell. All those tests but the oxygen vacancies' had VASP's energies for the supercells, and not our DFT code's. The cells weren't relaxed again in our DFT code, which would usually change the energies only slightly. A capture's relaxation and emission peak are more sensitive to that."}, "notes": ["Charges from +1 to −1 were calculated, in a supercell of 63 atoms whose images lie 9.5 Å apart. There, at one mean-value k-point, away from Γ, VASP relaxed 14 defect structures with PBEsol, and then, with r²SCAN, the best at each charge that the defect held. A relaxation stops, often at its first step in the second functional, once it is predicted to gain under 4 meV more in the first or 8 meV in the second, and that gain is counted. One that runs out of steps may have up to 50 meV left. The size correction (after Kumagai and Oba) uses a static permittivity of 12 to 27 by axis.", "Only the nearest neighbours are listed, so longer bonds may be left out. In such a compound of Nb, HSE06's gap may be too wide as well as too narrow, and the levels' depths err with it. The edges' error also passes into the formation energies of charged states, and of those with a shallow or localised carrier.", "The remaining notes are on the crystal's structure and ground state.", "The gap in r²SCAN is typically 20 to 30% too narrow, by our tests."], "caution": "The crystal's structure or ground state is in some doubt; see the notes after the results.", "values": {"host_band_gap_eV": 3.72, "stable_charges": [1, 0], "further_charges_may_be_stable": true, "transition_levels": [{"charges": "+1/0", "above_valence_band_eV": 3.19, "below_conduction_band_eV": 0.54, "kind": "electron localised at the defect"}], "formation_energy_with_fermi_level_at_valence_band_top_eV": {"+1": -2.38, "0": 0.8, "-1": 5.07}, "formation_energy_with_fermi_level_in_mid_gap_eV": -0.52, "growth_for_these_energies": {"favours_the_defect": "most", "chemical_potentials_from_elements_at_0_K_eV": {"W": -1.28, "Nb": -2.98}, "in_equilibrium_with": ["solid Nb₁₂O₂₉ from the Materials Project", "solid Nb₁₂WO₃₃ from the Materials Project"]}, "unpaired_electrons": {"+1": 0, "0": 1}}, "structure": {"cell": {"a": 12.895, "b": 3.824, "c": 3.983, "beta": 90.7}, "sites": [["Nb", "4i", 0.1463, 0, 0.0664], ["O", "2a", 0, 0, 0], ["O", "4i", 0.1487, 0, 0.512], ["O", "4i", 0.3152, 0, 0.996]], "relaxed_in": "r²SCAN", "starting_structure": "a calculated one from the Materials Project"}, "ground_state": {"method": "r²SCAN", "program": "our DFT code", "energy_above_hull_meV_per_atom": 8, "magnetic_order": "none"}, "notes_on_the_results": {"notes": ["Aligned by the mean electrostatic potential, HSE06's valence-band top lies 0.70 eV below r²SCAN's, and its conduction-band bottom 0.34 eV above r²SCAN's, whose gap is 2.69 eV with the supercell's settings. Unless it is said below, a deep level stays put while those edges move, so its depth changes by that edge's shift.", "The formation energies and levels are from single points in our DFT code with r²SCAN, at the same k-point, on the structures that VASP relaxed: the perfect cell's and the defect's at charges of +1, 0 and −1, and also as the trapped electron distorts it. The elements' energies are our DFT code's too, as the chemical potentials are. The structures, the spins, the orbitals that decide which states count, the changes in the larger supercell and the relaxation that follows a capture are VASP's. So are r²SCAN's own gap and band edges above, and the energy by which the perfect crystal traps a carrier, which therefore compares only roughly with the energies here.", "With r²SCAN, VASP also relaxed the states that are stable or nearly so in a larger supercell, of 140 atoms whose images lie 12.9 Å apart, and corrected them likewise. That changed their energies by +0.04 eV at +1, −0.02 eV at 0, +0.04 eV at 0 with the electron trapped and +0.14 eV at −1. The results include those changes, while the structures, the relaxation that follows a capture and any other state's energy are the first cell's. Counting from the valence-band top, the first cell alone gave (+1/0) at 3.18 eV.", "At the level (+1/0) the electron is localised on a single W (one with 6 O neighbours). Its energy is taken from the orbital that it fills, in the distorted cell with that orbital empty, since r²SCAN would spread it out, and moves with the conduction-band bottom from r²SCAN to HSE06. It isn't known whether the defect can turn negative, since no starting structure put a second electron into the first one's distortion.", "At a charge of +1, it has 6 O at 1.74 to 2.10 Å, where Nb had 6 O at 1.77 to 2.21 Å. At a charge of 0 the defect has the localised electron. 64% of its orbital is on one W, with 13% on one Nb nearby. The W's 6 bonds to O, of 1.74 to 2.10 Å, change by between −0.05 and +0.09 Å.", "No figures are given for its capture of a hole at a charge of 0, since the larger supercell changed the energies of the two charges, but the atoms' relaxation between them was calculated only in the smaller one.", "Where W has a partly filled d or f shell, its levels are less sure, since r²SCAN misplaces such a shell. At a charge of −1 the extra electrons spread widely from each of the search's usual starting structures that settled in PBEsol, whose conduction band lies too low. So four distorted starting structures were relaxed again at a k-point where that band lies 0.15 eV higher. The lowest structure that kept those electrons localised was relaxed in r²SCAN at the usual k-point, and kept them there too.", "O₂ is taken as no richer than at 1000 K and 1 bar, and all else is at 0 K. With the Fermi level less than 2.38 eV above the valence-band top its energy is below zero, so it would form until it had pushed the Fermi level back.", "The remaining notes are on the crystal's structure and ground state.", "The crystal lies 8 meV per atom above another structure of this formula, a measured one (COD 1528678) in space group C2/c."]}, "run_times": {"this_property": ["Our DFT code, r²SCAN single point, 6 runs: from 2 s (7 atoms, 100 k-points) to 81 s (63 atoms, 1 k-point, spin-polarised) on 4 vCPUs, summing to 3.4 min.", "Our DFT code, HSE06 single point with band energies (7 atoms, 100 k-points, bands at 3 k-points): 19 s on 16 vCPUs (AMD EPYC).", "Our DFT code, r²SCAN single point with band energies, 2 runs (7 atoms, 192 k-points): 5 s (bands at 4 k-points) and 14 s (bands at 19 k-points) on 4 vCPUs (Intel Xeon).", "Our DFT code, r²SCAN DFPT Γ-point phonons, permittivity and Born charges with their ground state (7 atoms, 100 k-points, further k-points of its own for the field's response): 43 s on 4 vCPUs (Intel Xeon 6975P-C).", "pydefect, finite-size charge corrections, 24 runs: 2 to 3 s each on 4 vCPUs (AMD EPYC), summing to 56 s.", "Its runs, timed or not, include those on the perfect crystal, and any on an element, but not those behind its hull of competing phases."]}}